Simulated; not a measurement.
{"formula": "Ta9VO25", "space_group": "I-4", "property": "band gap under pressure", "method": {"name": "r²SCAN, from cells of slightly less and more volume with the shape and atoms relaxed, at 0 K", "program": "dft", "known_error": "In our tests of r²SCAN on nine mostly stiff crystals without moments, the gap's dE/d ln V was on average 1.0 eV from the measured one and its dE/dP 7 meV per GPa, though a soft crystal's error per GPa can be many times that."}, "notes": ["The slopes leave out spin–orbit coupling, which can change them.", "The remaining notes are on the crystal's structure and ground state.", "In our tests on thirteen oxides of pentavalent V, the gap in r²SCAN was from 13% narrower than the measured one to 30% wider, and more often wider."], "caution": "Some of these results are doubtful; see the notes after them.", "structure": {"cell": {"a": 15.733, "c": 3.828}, "sites": [["Ta", "2a", 0, 0, 0], ["Ta", "8g", 0.1033, 0.2201, 0.9982], ["Ta", "8g", 0.1184, 0.6764, 0.997], ["V", "2c", 0, 0.5, 0.25], ["O", "2b", 0, 0, 0.5], ["O", "8g", 0.0113, 0.7211, 0.9953], ["O", "8g", 0.0521, 0.1157, 0], ["O", "8g", 0.0562, 0.4274, 0.4887], ["O", "8g", 0.1128, 0.2524, 0.4973], ["O", "8g", 0.1475, 0.6585, 0.5023], ["O", "8g", 0.1766, 0.7833, 0.0066]], "relaxed_in": "r²SCAN", "starting_structure": "a calculated one from the Materials Project"}, "values": {"gap_slope_with_pressure_meV_per_GPa": 20.8, "gap_slope_with_log_volume_eV": -3.85, "least_direct_gap_slope_with_log_volume_eV": null, "hydrostatic_bulk_modulus_GPa": 185}, "ground_state": {"method": "r²SCAN", "program": "dft", "energy_above_hull_meV_per_atom": 0, "band_gap_eV": 3.03, "band_gap_with_spin_orbit_eV": 3.02, "magnetic_order": "none"}, "notes_on_the_results": {"notes": ["With 2% less and more volume (steps of 0.02 in ln V), and the shape and atoms relaxed, the pressure changes by +3.80 and −3.59 GPa, which is a bulk modulus of 185 GPa. Each 1% of volume changes a by 0.38% and c by 0.24%.", "The r²SCAN gap changes by +77 meV when squeezed and by −77 meV when stretched, so dE/d ln V is −3.85 eV and dE/dP is 20.8 meV per GPa.", "The least direct gap changes by +55 meV when squeezed and by −82 meV when stretched. Those make no single slope. The squeezed side alone gives a dE/d ln V of −2.77 eV and the stretched side −4.12, and neither counts as a result."]}, "run_times": {"this_property": ["r²SCAN relaxation in a fixed cell, 5 runs (35 atoms, 80 k-points): from 57 s (4 steps) to 4.1 min (8 steps) on 16 vCPUs (AMD EPYC), summing to 13 min.", "r²SCAN single point with band energies, 3 runs (35 atoms, 24 k-points, bands at 17 k-points): 22 to 40 s each on 16 vCPUs (AMD EPYC), summing to 99 s.", "Together these used 4.0 vCPU-hours."]}}